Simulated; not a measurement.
{"formula": "CaMg14CrO16", "space_group": "Pmmm", "property": "band gap and magnetic moments under pressure", "method": {"name": "r²SCAN+U (U = 1 eV on Cr), from cells of slightly less and more volume with the shape and atoms relaxed, at 0 K", "program": "dft", "known_error": "In our tests of r²SCAN on nine mostly stiff crystals without moments, the gap's dE/d ln V was on average 1.0 eV from the measured one and its dE/dP 7 meV per GPa, though a soft crystal's error per GPa can be many times that, and those tests say nothing of a magnet's slopes."}, "notes": ["The remaining notes are on the crystal's structure and ground state.", "In our tests on oxides, the gap in r²SCAN with a U missed measured ones by 0.5 eV on average, and was about as often too wide as too narrow.", "r²SCAN+U can choose the wrong magnetic order, or give one to a crystal that really has none."], "caution": "Some of these results are doubtful; see the notes after them.", "values": {"gap_slope_with_pressure_meV_per_GPa": 5.5, "gap_slope_with_log_volume_eV": -0.88, "least_direct_gap_slope_with_log_volume_eV": null, "log_moment_slope_with_log_volume": 0.04, "hydrostatic_bulk_modulus_GPa": 160}, "structure": {"cell": {"a": 4.276, "b": 8.463, "c": 8.597}, "sites": [["Ca", "1a", 0, 0, 0], ["Mg", "1c", 0, 0, 0.5], ["Mg", "1g", 0, 0.5, 0.5], ["Mg", "2o", 0.5, 0.2553, 0], ["Mg", "2p", 0.5, 0.2507, 0.5], ["Mg", "2s", 0.5, 0, 0.2564], ["Mg", "2t", 0.5, 0.5, 0.2537], ["Mg", "4u", 0, 0.2538, 0.256], ["Cr", "1e", 0, 0.5, 0], ["O", "1b", 0.5, 0, 0], ["O", "1d", 0.5, 0, 0.5], ["O", "1f", 0.5, 0.5, 0], ["O", "1h", 0.5, 0.5, 0.5], ["O", "2m", 0, 0.2631, 0], ["O", "2n", 0, 0.2497, 0.5], ["O", "2q", 0, 0, 0.2632], ["O", "2r", 0, 0.5, 0.2652], ["O", "4v", 0.5, 0.2501, 0.2494]], "relaxed_in": "r²SCAN+U (U = 1 eV on Cr)", "starting_structure": "a calculated one from the Materials Project"}, "ground_state": {"method": "r²SCAN+U", "program": "dft", "energy_above_hull_meV_per_atom": 70, "band_gap_eV": 0.87, "magnetic_order": "ferromagnetic", "kind_of_order_is_decided_in_this_method": false}, "notes_on_the_results": {"notes": ["With 2% less and more volume (steps of 0.02 in ln V), and the shape and atoms relaxed, in the same magnetic order, the pressure changes by +3.34 and −3.08 GPa, which is a bulk modulus of 160 GPa. Each 1% of volume changes a by 0.33%, b by 0.30% and c by 0.37%.", "The r²SCAN+U gap changes by +16 meV when squeezed and by −20 meV when stretched, so dE/d ln V is −0.88 eV and dE/dP is 5.5 meV per GPa.", "The least direct gap is given no slope, since the cell folds the bands of a smaller one.", "The integral of the spin density's size, which is 0.13 μB per atom, changes by −0.08% when squeezed and by +0.08% when stretched, so d ln m/d ln V is 0.04. The net moment doesn't change.", "A slope of under 1 eV in the volume is within the method's error, so even its sign is unsure.", "The remaining notes are on the crystal's structure and ground state.", "The lowest calculated mixture of competing phases rests on the fitted energy of Cr, with which that metal's compounds are usually off by 0.1 eV for each of its atoms, and seldom by over 0.3. Alloys and other metal-rich compounds of Cr are left out in r²SCAN+U, and one of them might lower the mixture.", "The magnetic order is undecided, since the lowest states are too close to rank with confidence.", "The gap depends on the order: in r²SCAN+U and on the same k-points, another state, with opposed spins and no net moment, has a gap that is 0.12 eV wider."]}, "run_times": {"this_property": ["r²SCAN+U relaxation in a fixed cell, 6 runs (32 atoms, 108 k-points, spin-polarised): from 18 s (1 step) to 87 s (2 steps) on 16 vCPUs, summing to 4.8 min.", "r²SCAN+U single point with band energies, 3 runs (32 atoms, 108 k-points, bands at 51 k-points, spin-polarised): 46 to 71 s each on 16 vCPUs (Intel Xeon), summing to 2.9 min.", "Together these used 2.1 vCPU-hours."]}}